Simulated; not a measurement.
{"series": "Wet etching by HF, with 3 further water molecules: M(OH)₂F–OM(OH)₃", "what_changes": "the element M", "about": "These values are gathered from the members' own records, and the series may have further members that aren't given here. A pair of members is compared in the methods that have both. The methods disagree on it if two put it in opposite orders, each by more than any stated margin, and it's otherwise too close to tell if one is within that margin. Signs are counted likewise. A percentage is null where the mean size is within the margin. Agreement between methods doesn't show that they're right.", "quantities": [{"quantity": "the free-energy barrier at 25 °C, in kJ/mol, as the largest rise from the separate reactants, their complex or an intermediate", "methods_and_checks": ["Each cluster is a free molecule, whose name gives the bond that breaks after a dash, or as atoms 1 and 2 of its SMILES, and one step's rate isn't a film's etch rate. The functionals' values are def2-TZVPD single points by PySCF 2.15.1, in SMD water unless another continuum is named, on B3LYP-D4's structures, which a learned potential proposed, and with B3LYP-D4's vibrations. Any CCSD(T) is Psi4 1.11's DLPNO, with MP2's correction to the basis limit and ωB97M-V's solvation. The separate reactants are the cluster alone, and the etchant with its waters, each at 1 mol/L but for water, which is pure. Every method's barrier is along the path whose top is the lowest found by ωB97M-V, though it may start from a minimum beside that path, and every method's highest free energy is on that same path, which needn't be the lowest by the other methods. These calculations missed their check against measurements. ωB97M-V's barriers are 13 kJ/mol (17%) off on average for molecules in water, and order 49 of 53 clearly different pairs rightly, but its differences are about as far off as the measured ones are large. Against films' etch rates it's 27 kJ/mol (30%) off for Si, Ge and their compounds, and 44 (54%) too low for metals' oxides. It orders only 24 of 35 clear pairs of films rightly, and wrongly makes nitride faster than silica in dilute HF, and Ge slower than Si in H₂O₂.", {"for": ["Sn(OH)₂F–OSn(OH)₃", "Ti(OH)₂F–OTi(OH)₃", "Zr(OH)₂F–OZr(OH)₃"], "about": "A metal starts with at most four neighbours here, fewer than it has in many solids, and so may react far more easily than its film. Its levels include its uptake of water, which is taken to be fast, so they aren't like for like with a nonmetal's. It can take up only the case's own few waters, which it shares with any second metal, so it may still have too few."}], "members": [{"member": "Si(OH)₂F–OSi(OH)₃", "note": "Associative.", "ωB97M-V": 37.1, "PBE0-D3(BJ)": 42.0, "r²SCAN-D4": 34.7, "LC-ωPBE-D3(BJ)": 44.8, "CCSD(T)": 47.8, "ωB97M-V in C-PCM": 40.2}, {"member": "Ge(OH)₂F–OGe(OH)₃", "note": "Associative.", "ωB97M-V": 20.6, "PBE0-D3(BJ)": 25.0, "LC-ωPBE-D3(BJ)": 24.7, "ωB97M-V in C-PCM": 24.9}, {"member": "Sn(OH)₂F–OSn(OH)₃", "note": "Binding first.", "ωB97M-V": 54.0, "PBE0-D3(BJ)": 51.0, "r²SCAN-D4": 56.0, "LC-ωPBE-D3(BJ)": 55.7, "ωB97M-V in C-PCM": 56.8}, {"member": "Ti(OH)₂F–OTi(OH)₃", "note": "Binding first.", "ωB97M-V": 48.8, "ωB97M-V in C-PCM": 63.0}, {"member": "Zr(OH)₂F–OZr(OH)₃", "note": "Binding first.", "ωB97M-V": 59.6, "PBE0-D3(BJ)": 43.2, "r²SCAN-D4": 44.5, "LC-ωPBE-D3(BJ)": 50.9, "ωB97M-V in C-PCM": 64.1}]}, {"quantity": "the path's highest free energy above the separate reactants at 25 °C, in kJ/mol", "methods_and_checks": ["Each cluster is a free molecule, whose name gives the bond that breaks after a dash, or as atoms 1 and 2 of its SMILES, and one step's rate isn't a film's etch rate. The functionals' values are def2-TZVPD single points by PySCF 2.15.1, in SMD water unless another continuum is named, on B3LYP-D4's structures, which a learned potential proposed, and with B3LYP-D4's vibrations. Any CCSD(T) is Psi4 1.11's DLPNO, with MP2's correction to the basis limit and ωB97M-V's solvation. The separate reactants are the cluster alone, and the etchant with its waters, each at 1 mol/L but for water, which is pure. Every method's barrier is along the path whose top is the lowest found by ωB97M-V, though it may start from a minimum beside that path, and every method's highest free energy is on that same path, which needn't be the lowest by the other methods. These calculations missed their check against measurements. ωB97M-V's barriers are 13 kJ/mol (17%) off on average for molecules in water, and order 49 of 53 clearly different pairs rightly, but its differences are about as far off as the measured ones are large. Against films' etch rates it's 27 kJ/mol (30%) off for Si, Ge and their compounds, and 44 (54%) too low for metals' oxides. It orders only 24 of 35 clear pairs of films rightly, and wrongly makes nitride faster than silica in dilute HF, and Ge slower than Si in H₂O₂.", {"for": ["Sn(OH)₂F–OSn(OH)₃", "Ti(OH)₂F–OTi(OH)₃", "Zr(OH)₂F–OZr(OH)₃"], "about": "A metal starts with at most four neighbours here, fewer than it has in many solids, and so may react far more easily than its film. Its levels include its uptake of water, which is taken to be fast, so they aren't like for like with a nonmetal's. It can take up only the case's own few waters, which it shares with any second metal, so it may still have too few."}], "members": [{"member": "Si(OH)₂F–OSi(OH)₃", "ωB97M-V": 37.1, "PBE0-D3(BJ)": 42.0, "r²SCAN-D4": 33.8, "LC-ωPBE-D3(BJ)": 44.8, "CCSD(T)": 47.8, "ωB97M-V in C-PCM": 40.2}, {"member": "Ge(OH)₂F–OGe(OH)₃", "ωB97M-V": 18.1, "PBE0-D3(BJ)": 25.0, "r²SCAN-D4": 9.3, "LC-ωPBE-D3(BJ)": 24.7, "ωB97M-V in C-PCM": 21.4}, {"member": "Sn(OH)₂F–OSn(OH)₃", "ωB97M-V": -69.1, "PBE0-D3(BJ)": -51.3, "r²SCAN-D4": -76.1, "LC-ωPBE-D3(BJ)": -65.9, "ωB97M-V in C-PCM": -75.5}, {"member": "Ti(OH)₂F–OTi(OH)₃", "ωB97M-V": 0.5, "LC-ωPBE-D3(BJ)": 7.5, "ωB97M-V in C-PCM": -2.4}, {"member": "Zr(OH)₂F–OZr(OH)₃", "ωB97M-V": -58.3, "PBE0-D3(BJ)": -36.8, "r²SCAN-D4": -57.2, "LC-ωPBE-D3(BJ)": -54.1, "ωB97M-V in C-PCM": -91.9}]}, {"quantity": "the free energy of the whole reaction with the neutral reagent, between separate molecules with no explicit water at 25 °C, in kJ/mol", "methods_and_checks": ["Each cluster is a free molecule, whose name gives the bond that breaks after a dash, or as atoms 1 and 2 of its SMILES, and one step's rate isn't a film's etch rate. The functionals' values are def2-TZVPD single points by PySCF 2.15.1, in SMD water unless another continuum is named, on B3LYP-D4's structures, which a learned potential proposed, and with B3LYP-D4's vibrations. Any CCSD(T) is Psi4 1.11's DLPNO, with MP2's correction to the basis limit and ωB97M-V's solvation. The separate reactants are the cluster alone, and the etchant with its waters, each at 1 mol/L but for water, which is pure.", "Against eight measured equilibria, ωB97M-V's net reactions are 28 kJ/mol (109%) too favourable for the four in which HF replaces a borate's OH, and 6 (47%) off on average for the rest.", "Against the NBS tables (Wagman et al., J. Phys. Chem. Ref. Data 11, Suppl. 2, 1982), ωB97M-V in SMD hydrates a lone HF 14 kJ/mol (43%) too weakly, and a water 4 kJ/mol (16%) too strongly, which by itself makes the side with HF too high."], "members": [{"member": "Si(OH)₂F–OSi(OH)₃", "ωB97M-V": -26.9, "PBE0-D3(BJ)": -25.4, "r²SCAN-D4": -29.9, "LC-ωPBE-D3(BJ)": -23.7, "CCSD(T)": -26.3, "ωB97M-V in C-PCM": -23.3}, {"member": "Ge(OH)₂F–OGe(OH)₃", "ωB97M-V": -21.6, "PBE0-D3(BJ)": -20.6, "r²SCAN-D4": -24.5, "LC-ωPBE-D3(BJ)": -21.1, "CCSD(T)": -17.6, "ωB97M-V in C-PCM": -14.5}, {"member": "Sn(OH)₂F–OSn(OH)₃", "ωB97M-V": -26.4, "PBE0-D3(BJ)": -24.3, "r²SCAN-D4": -27.3, "LC-ωPBE-D3(BJ)": -27.4, "CCSD(T)": -18.9, "ωB97M-V in C-PCM": -19.9}, {"member": "Ti(OH)₂F–OTi(OH)₃", "ωB97M-V": -34.2, "PBE0-D3(BJ)": -30.1, "r²SCAN-D4": -33.7, "LC-ωPBE-D3(BJ)": -36.3, "CCSD(T)": -23.3, "ωB97M-V in C-PCM": -32.1}, {"member": "Zr(OH)₂F–OZr(OH)₃", "ωB97M-V": -47.7, "PBE0-D3(BJ)": -43.3, "r²SCAN-D4": -46.4, "LC-ωPBE-D3(BJ)": -50.5, "CCSD(T)": -36.4, "ωB97M-V in C-PCM": -47.3}], "agreement": {"margin": 4.0, "all methods": {"on_each_member's_sign": {"agree": 5, "disagree": 0}, "on_each_pair's_order": {"agree": 6, "disagree": 0, "too_close_to_tell": 4}}, "PBE0-D3(BJ) against ωB97M-V": {"on_each_member's_sign": {"agree": 5, "disagree": 0}, "on_each_pair's_order": {"agree": 8, "disagree": 0, "too_close_to_tell": 2}, "mean_difference": 2.62, "mean_absolute_difference_as_percent_of_the_mean_size": 8.4, "mean_absolute_difference_in_changes_between_members_as_percent_of_their_mean_size": 15.7}, "r²SCAN-D4 against ωB97M-V": {"on_each_member's_sign": {"agree": 5, "disagree": 0}, "on_each_pair's_order": {"agree": 7, "disagree": 0, "too_close_to_tell": 3}, "mean_difference": -1.0, "mean_absolute_difference_as_percent_of_the_mean_size": 5.5, "mean_absolute_difference_in_changes_between_members_as_percent_of_their_mean_size": 20.0}, "LC-ωPBE-D3(BJ) against ωB97M-V": {"on_each_member's_sign": {"agree": 5, "disagree": 0}, "on_each_pair's_order": {"agree": 8, "disagree": 0, "too_close_to_tell": 2}, "mean_difference": -0.44, "mean_absolute_difference_as_percent_of_the_mean_size": 6.1, "mean_absolute_difference_in_changes_between_members_as_percent_of_their_mean_size": 24.3}, "CCSD(T) against ωB97M-V": {"on_each_member's_sign": {"agree": 5, "disagree": 0}, "on_each_pair's_order": {"agree": 7, "disagree": 0, "too_close_to_tell": 3}, "mean_difference": 6.86, "mean_absolute_difference_as_percent_of_the_mean_size": 21.9, "mean_absolute_difference_in_changes_between_members_as_percent_of_their_mean_size": 47.2}, "ωB97M-V in C-PCM against ωB97M-V": {"on_each_member's_sign": {"agree": 5, "disagree": 0}, "on_each_pair's_order": {"agree": 9, "disagree": 0, "too_close_to_tell": 1}, "mean_difference": 3.94, "mean_absolute_difference_as_percent_of_the_mean_size": 12.6, "mean_absolute_difference_in_changes_between_members_as_percent_of_their_mean_size": 29.7}}}]}